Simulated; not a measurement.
{"formula": "In2UTe3", "space_group": "C2/m", "property": "electric field gradients and quadrupole couplings", "method": {"name": "r²SCAN+rVV10", "program": "dft", "known_error": "In our tests on 74 crystals, none a known magnet or with a U, 83 quadrupole couplings lay typically 10% from the measured ones, but small ones can be far off, and in four salts with nearly degenerate d orbitals Fe's Mössbauer splittings were mostly 1.6 to 3 times too large."}, "notes": ["The gradients are for atoms at rest. Vzz is the tensor's principal value of largest size. A coupling is the size of eQVzz/h, for the isotope's tabulated quadrupole moment Q (Stone, IAEA, INDC(NDS)-0833, 2021). A site's number counts its element's sites in the structure's order.", "Spin–orbit coupling is left out, which can move the gradients at and beside In, U and Te. In our tests it moved some heavy elements' by next to nothing, and Bi's in Bi₂Se₃ by over half.", "The gradients are those of the magnetic state, whose order, uneven filling of the orbitals or slight distortion can give a site a gradient or an asymmetry that the structure's symmetry forbids. Where it makes a site's atoms differ, the largest is given. An NQR line leaves out the hyperfine field of that order, which would split it.", "The remaining notes are on the crystal's structure and ground state.", "A partly filled 5f shell has several states in r²SCAN, and a calculation can end in one that is up to 0.1 eV per atom above the lowest, with another gap and another ranking of the magnetic orders. In our tests, r²SCAN's volumes for metals with moments on uranium ran from 4% too small to 7% too large.", "DFT can miss strong correlation in the 5f bands of uranium, so the real states at the Fermi level may be quite different.", "r²SCAN+rVV10 can give a metal moments that are too large, or that the real one lacks, and can choose the wrong order."], "caution": "Some of these results are doubtful; see the notes after them.", "values": {"sites": {"In1": {"Vzz_1e21_V_per_m2": -5.73, "asymmetry": 0.06, "Vzz_axis": "towards a neighbouring Te", "isotope": "115In", "quadrupole_coupling_size_MHz": 107, "highest_NQR_line_MHz": 17.8}, "In2": {"Vzz_1e21_V_per_m2": -2.56, "asymmetry": 0.0, "Vzz_axis": "towards a neighbouring Te", "isotope": "115In", "quadrupole_coupling_size_MHz": 47.7, "highest_NQR_line_MHz": 7.95}, "In3": {"Vzz_1e21_V_per_m2": 2.68, "asymmetry": 0.12, "Vzz_axis": "towards a neighbouring Te", "isotope": "115In", "quadrupole_coupling_size_MHz": 50.1, "highest_NQR_line_MHz": 8.34}, "U": {"Vzz_1e21_V_per_m2": null}, "Te1": {"Vzz_1e21_V_per_m2": 13.3, "asymmetry": 0.44}, "Te2": {"Vzz_1e21_V_per_m2": 9.61, "asymmetry": 0.63}}}, "structure": {"cell": {"a": 7.812, "b": 13.272, "c": 8.229, "beta": 107.24}, "sites": [["In", "2a", 0, 0, 0], ["In", "2d", 0, 0.5, 0.5], ["In", "4g", 0, 0.3403, 0], ["U", "4h", 0, 0.1697, 0.5], ["Te", "4i", 0.2212, 0, 0.7198], ["Te", "8j", 0.2442, 0.1768, 0.2646]], "relaxed_in": "r²SCAN+rVV10", "starting_structure": "a calculated one from the Alexandria database"}, "ground_state": {"method": "r²SCAN+rVV10", "program": "dft", "energy_above_hull_meV_per_atom": 94, "magnetic_order": "ferromagnetic", "kind_of_order_is_decided_in_this_method": false}, "notes_on_the_results": {"notes": ["In 10²¹ V/m², Vzz comes out as −6.8 (asymmetry 0.87) at U. That isn't given as a value, since the f shell may be partly filled, and this calculation can't be relied on for which of its orbitals are filled.", "By Löwdin's projections, In1's p orbital along the axis of Vzz holds 0.45 electrons, and the two across it 0.37 each on average; In2's p orbital along the axis of Vzz holds 0.47 electrons, and the two across it 0.44 each on average; In3's p orbital along the axis of Vzz holds 0.37 electrons, and the two across it 0.41 each on average. These counts move charge from anions to cations, so they compare only between sites with like neighbours, and to about 0.03 electron. In our tests an imbalance of under 0.2 electron followed the gradient poorly.", "At Te1 and Te2, a coarser mesh of k-points may change the gradient by up to a quarter, or by 0.04 × 10²¹ V/m² where it is small.", "Where the asymmetry is near 1, Vzz's sign and axis say little.", "The remaining notes are on the crystal's structure and ground state.", "The ground state's moments on uranium are the spins alone, without the orbital moments that spin–orbit coupling brings. The real moments on uranium, and their order, may be quite different, and in many such metals they vanish.", "The magnetic order is undecided, since the lowest states are too close to rank with confidence."]}, "run_times": {"this_property": ["r²SCAN+rVV10 single point with electric field gradients, 2 runs (12 atoms, spin-polarised): 60 s (240 k-points) and 1.8 min (480 k-points) on 16 vCPUs (AMD EPYC).", "r²SCAN+rVV10 single point (12 atoms, 288 k-points, spin-polarised): 79 s on 16 vCPUs (AMD EPYC).", "Together these used 66 vCPU-minutes."]}}